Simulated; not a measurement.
{"formula": "HgNiPaSe3", "space_group": "P-1", "property": "refractive index and optical absorption", "method": {"name": "r²SCAN+rVV10 by independent particles, moved to HSE06's gap, without excitons, local fields, phonons or spin–orbit coupling", "program": "dft", "known_error": "We have no test on magnets, and in our tests on 54 other crystals with direct gaps over 1.2 eV, it missed the refractive index measured below the gap by 3% on average."}, "notes": ["HSE06 can open a false gap in a magnetic chalcogenide, pnictide or intermetallic compound of V, Cr, Fe, Co or Ni that is really a metal, or make a real gap far too wide: in one of our tests three times the measured one.", "The onsets share the error of HSE06's gap. In our tests on 44 magnetic insulators of 3d metals, HSE06 missed the measured gap, mostly an edge of absorption, by 0.7 eV on average, and was usually too wide.", "The remaining notes are on the crystal's structure and ground state.", "Few compounds of Pa have been made, so a missing competing phase is likelier than usual.", "r²SCAN's large moments can open a gap in a chalcogenide or pnictide of Fe, Co or Ni that is really a metal, as FeSe is, though a real gap may also be over twice as wide.", "r²SCAN+rVV10 can choose the wrong magnetic order, or give one to a crystal that really has none."], "caution": "The crystal's structure or ground state is in some doubt; see the notes after the results.", "values": {"refractive_index_at_long_wavelengths": 3.21, "electronic_permittivity": 10.3, "refractive_index_at_589_nm": 3.02, "refractive_index_at_589_nm_by_polarisation": {"at 19° from b": 2.77, "at 32° from c": 2.91, "at 36° from a": 3.35}, "birefringence_at_long_wavelengths": 0.678, "birefringence_at_589_nm": 0.576, "abbe_number": null, "onset_of_direct_absorption_at_1_per_μm_eV": 1.22, "onset_above_band_gap_eV": 0.05, "onset_of_direct_absorption_at_10_per_μm_eV": 1.28, "direct_absorption_at_589_nm_per_μm": 25, "efficiency_of_an_ideal_solar_cell_0.5_μm_thick_by_direct_absorption_percent": 31.2}, "structure": {"cell": {"a": 3.97, "b": 9.58, "c": 9.731, "alpha": 65.58, "beta": 89.46, "gamma": 89.69}, "sites": [["Hg", "2i", 0.2402, 0.2374, 0.2881], ["Ni", "2i", 0.2223, 0.5843, 0.4192], ["Pa", "2i", 0.2523, 0.1713, 0.811], ["Se", "2i", 0.2454, 0.8525, 0.3739], ["Se", "2i", 0.2521, 0.8438, 0.9742], ["Se", "2i", 0.2673, 0.4818, 0.6869]], "relaxed_in": "r²SCAN+rVV10", "starting_structure": "a calculated one from the Alexandria database"}, "ground_state": {"method": "r²SCAN+rVV10", "program": "dft", "energy_above_hull_meV_per_atom": 103, "magnetic_order": "antiferromagnetic"}, "notes_on_the_results": {"notes": ["Every transition is moved up by 0.83 eV, which makes the least direct gap 1.22 eV, as in HSE06. The band gap in HSE06 is 1.17 eV, and without phonons nothing is absorbed between the two.", "The transition across r²SCAN+rVV10's least direct gap is weak: its Kane energy 2|p|²/m is 0.02 eV, as a mean over polarisations. The first transition at that point whose mean Kane energy is 1 eV or more lies 2.95 eV higher. But absorption is strong just above that gap, so the transition across the least direct gap doesn't describe the edge.", "Some polarisation reaches 1 per μm at 1.22 eV, and at 1.31 eV all of them do, a spread of 0.08 eV. The first polarisation lies at 37° from a and the last at 22° from c, 79° apart.", "Up to 8 eV, the mean ε₂, smoothed by 0.1 eV, has peaks of 8.8 at 1.4 eV, 6.6 at 2.0 eV, 6.5 at 3.3 eV and 7.3 at 4.5 eV.", "Light of 589 nm lies above the direct gap, so the index there is the real part of a complex one, which we haven't tested and which can change fast with the wavelength. The mean index doesn't rise from 656 nm to 486, where it is 3.21 and 2.89, so it has no Abbe number.", "Sunlight (AM1.5G) offers 41.4 mA/cm² above the band gap of 1.17 eV, of which a film 500 nm thick on a mirror, with no reflection at its front, absorbs 38.7 by direct transitions. With only the radiative loss of a perfect absorber with that gap, a film's efficiency would be 31.2%. That is as uncertain as the absorption near the edge.", "The shift exceeds the gap that it corrects, so the strength of the absorption near the edge is uncertain. Where that absorption is strong, the index is uncertain too, even at long wavelengths. In a magnet one shift for all transitions is crude, and those within an ion's own shell, which colour many such crystals, are missing. If p, d or f levels of Hg and Pa form a band edge, spin–orbit coupling mixes them, which can brighten a weak or forbidden transition, though not one that parity forbids, and can shrink the spread between polarisations. r²SCAN+rVV10 misplaces the f levels of Pa, so the transitions from or to them are unreliable.", "The remaining notes are on the crystal's structure and ground state.", "The crystal's relaxation began in space group P2_1/m with 12 atoms in the primitive cell, and didn't keep that symmetry.", "Against the structure on which the magnetic orders were first compared, the lowest one's relaxation strains the crystal by up to 1.6% and shifts atoms by up to 0.11 Å.", "The ground state's band edges weren't searched for again with spin–orbit coupling, so its gap with that may be too wide."]}, "run_times": {"this_property": ["HSE06 single point with band energies (24 atoms, 18 k-points, bands at 8 k-points, spin-polarised): 86 min on 32 vCPUs (Intel Xeon).", "r²SCAN+rVV10 single point with independent-particle optics, 2 runs (24 atoms, 64 k-points, spin-polarised): 5.2 min (1 k-point for the optics, 99 empty bands) and 2.2 h (188 empty bands, k·p interpolation between the k-points) on 16 vCPUs (Intel Xeon).", "Together these used 82 vCPU-hours."]}}